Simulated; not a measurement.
{"formula": "KCrP2O7", "space_group": "P2_1/c", "property": "relaxed structure and formation energy", "method": {"name": "r²SCAN+U (U = 1 eV on Cr)", "program": "dft", "known_error": "On oxides and halides with a U in our tests, it missed measured formation enthalpies by 0.03 eV per atom and volumes by 1% on average. Its competing phases and elements may have used one too. Put on one zero, their energies agreed within 0.13 meV per atom in nine of ten, but about one magnetic run in fifty ended in another state."}, "notes": ["A learned potential took the relaxation's first steps, and DFT finished it. No distortion of lower symmetry was looked for, except any that an order of spins or orbitals brings, so the crystal may be unstable against one.", "The hull is built from a list of measured and predicted phases of these elements, in the same method. Most of those were relaxed by a learned potential and then loosely by DFT, which in a few left the potential's cell as it was.", "The energies of the metals with a U, and of O₂, F₂ and Cl₂, each have a shift that is fitted to measured formation enthalpies.", "A label such as P1 counts that element's sites, in the structure's order.", "The formation energy is relative to bcc K, Cr's fitted energy, black P (measured enthalpies usually start from red P or else from white P, which lies higher) and O₂'s fitted energy.", "Our list of phases has no other structure of this formula, so none was compared.", "Its gap is called direct or indirect in the zone of the magnetic cell, which is twice as large as the crystal's primitive cell and folds its bands.", "In our tests on oxides, the gap in r²SCAN with a U missed measured ones by 0.5 eV on average, and was about as often too wide as too narrow.", "r²SCAN+U can choose the wrong magnetic order, or give one to a crystal that really has none."], "values": {"formation_energy_eV_per_atom": -2.558, "energy_above_hull_meV_per_atom": 0, "band_gap_eV": 3.7, "gap_is_direct": true, "least_direct_gap_eV": 3.7, "density_g_per_cm3": 3.08, "volume_Å3_per_atom": 12.98, "magnetic_order": "antiferromagnetic", "kind_of_order_is_decided_in_this_method": true, "net_moment_μB_per_formula_unit": 0.0, "dimensions_of_bonding": 3, "is_polar": false, "nearest_neighbours_Å": {"P–O": 1.49, "Cr–O": 1.93, "K–O": 2.73}, "neighbours": {"K": "10 O at 2.73 to 3.20 Å [1 more O at 3.58 Å]", "Cr": "6 O at 1.93 to 2.01 Å [CrO₆ octahedron, angles 84 to 98°]", "P1 and P2": "4 O at 1.49 to 1.62 Å", "O1, O2 and O6": "1 P at 1.52 to 1.53 Å, 1 Cr at 1.97 to 2.01 Å (P–O–Cr 132 to 138°) and 2 K at 2.73 to 3.20 Å", "O3 and O4": "1 P at 1.49 to 1.51 Å, 1 Cr at 1.93 to 1.98 Å (P–O–Cr 159 to 161°) and 1 K at 3.05 to 3.18 Å", "O5": "2 P at 1.61 and 1.62 Å (123° apart) and 1 K at 3.18 Å", "O7": "1 P at 1.53 Å, 1 Cr at 2.00 Å (P–O–Cr 126°) and 1 K at 2.77 Å"}, "shortest_distances_of_other_pairs_Å": {"K–P": 3.41, "K–Cr": 3.76}, "lowest_mixture_of_other_formulas": [{"formula": "CrPO4", "space_group": "Imma", "share_of_atoms": 0.545, "formation_energy_eV_per_atom": -2.47, "structure_is_from": "the Materials Project"}, {"formula": "KPO3", "space_group": "P2_1/c", "share_of_atoms": 0.455, "formation_energy_eV_per_atom": -2.539, "structure_is_from": "the Materials Project"}], "energy_above_that_mixture_meV_per_atom": -57}, "structure": {"cell": {"a": 7.34, "b": 9.929, "c": 8.191, "beta": 106.89}, "sites": [["K", "4e", 0.1761, 0.1774, 0.0546], ["Cr", "4e", 0.2351, 0.6002, 0.2621], ["P", "4e", 0.1322, 0.5973, 0.8321], ["P", "4e", 0.4413, 0.637, 0.6934], ["O", "4e", 0.0027, 0.5047, 0.2792], ["O", "4e", 0.0812, 0.7364, 0.7525], ["O", "4e", 0.1394, 0.5934, 0.0158], ["O", "4e", 0.3181, 0.6054, 0.515], ["O", "4e", 0.3404, 0.5595, 0.8182], ["O", "4e", 0.3585, 0.0803, 0.7641], ["O", "4e", 0.4523, 0.7144, 0.2444]], "relaxed_in": "r²SCAN+U (U = 1 eV on Cr)", "before_relaxation": {"source": "a calculated one from the Materials Project", "space_group": "P2_1/c", "cell": {"a": 7.475, "b": 10.088, "c": 8.317, "beta": 106.99}, "sites": [["K", "4e", 0.1773, 0.1778, 0.0572], ["Cr", "4e", 0.2367, 0.6011, 0.2608], ["P", "4e", 0.1304, 0.5977, 0.8304], ["P", "4e", 0.4386, 0.6351, 0.6922], ["O", "4e", 0.0059, 0.503, 0.2789], ["O", "4e", 0.0801, 0.7361, 0.7515], ["O", "4e", 0.1411, 0.5932, 0.0135], ["O", "4e", 0.319, 0.6051, 0.514], ["O", "4e", 0.3348, 0.5578, 0.8134], ["O", "4e", 0.3637, 0.0779, 0.7625], ["O", "4e", 0.4515, 0.7177, 0.2445]]}}, "notes_on_the_results": {"notes": ["Through its 6 O, Cr shares corners with 6 P. Through its 4 O, each P shares corners with 3 Cr and 1 P (P–O–P 123°). That count leaves out K.", "The relaxed crystal is itself among the listed phases, one from the Materials Project, and the Materials Project or the COD lists a sample in its space group.", "Occupations of the d shells' natural orbitals, out of 1 for each spin, with U = 1 eV on Cr: Cr, majority 0.98 × 2, 0.97, 0.28, 0.26 and minority 0.22, 0.21, 0.09, 0.08, 0.07."]}, "run_times": {"relaxation_and_ground_state": ["The learned potential PET-OMat, first guess at the structure, which DFT may not use (44 atoms): 14 s on 4 vCPUs (Intel Xeon).", "r²SCAN+U single point, 22 runs: from 10 s (44 atoms, 20 k-points, light settings) to 1.8 min (44 atoms, 72 k-points, spin-polarised) on 16 vCPUs (AMD EPYC), summing to 10 min.", "r²SCAN+U relaxation (44 atoms, 20 k-points, spin-polarised, 6 steps): 40 s on 16 vCPUs (AMD EPYC).", "r²SCAN+U single point with band energies, 2 runs (88 atoms, 36 k-points, spin-polarised): 2.1 min (bands at 33 k-points) and 3.1 min (bands at 50 k-points) on 16 vCPUs (AMD EPYC).", "Together these used 4.4 vCPU-hours."]}}